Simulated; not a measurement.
{"formula": "KAu5", "space_group": "P6/mmm", "property": "Seebeck coefficient against doping and temperature", "of": {"carriers": "holes"}, "method": {"name": "Boltzmann equation at a constant relaxation time, on r²SCAN's bands with spin–orbit coupling", "program": "The DFT code and BoltzTraP2 26.3.1", "known_error": "In our tests on six undoped semimetals at 300 K, it had the wrong sign in four, and missed the measured coefficients by 9 to 177 μV/K. In later tests with the DFT code on ScAs and WSi₂, whose bands overlap by over 1 eV, it had the right signs, and missed their small coefficients by up to 7 μV/K. Our only test on a doped crystal whose bands overlap by over 0.1 eV in r²SCAN was Cu₃SbSe₄, which is really a semiconductor, and there it missed measured coefficients by up to 340 μV/K."}, "notes": ["Each mass is that of one parabolic band with as many holes and the same conductivity or Seebeck coefficient. Those are of the holes alone, and count the undoped crystal's own among them. The Seebeck mass is null where no such band was found.", "The values without an axis are for grains of all orientations side by side.", "While one sign of carrier conducts, the coefficient depends on how the relaxation time changes with energy, and not on its length. The second set of values has scattering in proportion to the density of states, which in doped crystals missed measurements by more, nearly always falling short, and sometimes had the wrong sign. Among undoped semimetals it had the measured sign in CoSi, NbP, NbAs, TaAs and ScAs, but on r²SCAN's bands not in Fe₂VAl.", "Doping only moves the Fermi level in the static crystal's bands, which is crude at 10²¹ per cm³. Phonon drag and polarons are left out, and whether the crystal can be so doped or so heated isn't calculated."], "caution": "Some of these results are doubtful; see the notes after them.", "values": {"seebeck_coefficient_microvolt_per_K": null}, "structure": {"cell": {"a": 5.739, "c": 4.498}, "sites": [["K", "1a", 0, 0, 0], ["Au", "2c", "1/3", "2/3", 0], ["Au", "3g", 0.5, 0, 0.5]], "relaxed_in": "r²SCAN", "starting_structure": "a measured one from the Crystallography Open Database"}, "ground_state": {"method": "r²SCAN", "program": "dft", "energy_above_hull_meV_per_atom": 0, "magnetic_order": "none"}, "notes_on_the_results": {"notes": ["The interpolation misses further points by about 19 meV, which is more than our check allows. So the figures are only a guide, and aren't counted as this crystal's values.", "The undoped crystal's own electrons and holes change the coefficient by 10 μV/K or more up to 10²¹ per cm³ at 300 K, up to 10²¹ at 600 K and up to 10²¹ at 900 K, and the second set's often at heavier doping and lower temperature too. Those values, of which some even have their sign reversed, hang on the overlap, and on giving electrons and holes the same relaxation time. r²SCAN can close a real gap.", "The bands have an overlap of 1.81 eV, against an overlap of 2.19 eV without spin–orbit coupling. A narrow gap or an overlap can change much with the method, and these results with it.", "Within 0.3 eV of their top, the valence bands have maxima at a point near k = (0.07, 0, 0) (6 valleys) and at Γ (one valley). Here k is in the reciprocal axes of the conventional cell. Valleys with a barrier of under 15 meV between them count as one.", "BoltzTraP2 interpolated the bands from 741 k-points that symmetry leaves distinct, and misses further points in and around the overlap by about 19 meV.", "If the real crystal has a gap, even HSE06 may leave it too narrow or closed, since the structure was relaxed without one, which can move the bonds that set it.", "The undoped values hang on the overlap, and the coefficient above all on the assumption that electrons and holes have the same relaxation time. At 600 and 900 K the two sets disagree even in its sign, so the bands alone don't settle it.", "No doping that was calculated gives the coefficient the carriers' own sign, so they have no power factor."]}, "run_times": {"this_property": ["r²SCAN+SOC single point with band energies, 4 runs (6 atoms, 441 k-points): from 11 s (bands at 40 k-points) to 28 s (bands at 258 k-points) on 16 vCPUs (AMD EPYC), summing to 89 s.", "BoltzTraP2, band interpolation and Boltzmann transport (6 atoms, 7 bands, 741 irreducible k-points): 39 s on 4 vCPUs (Intel Xeon).", "BoltzTraP2, band interpolation and search for valleys (6 atoms, 7 bands, 741 irreducible k-points): 31 s on 4 vCPUs (Intel Xeon).", "Together these used 28 vCPU-minutes."]}}